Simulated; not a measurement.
{"formula": "K2Cr4O13", "space_group": "Pc", "property": "refractive index and optical absorption", "method": {"name": "r²SCAN by independent particles, moved to HSE06's gap, without excitons, local fields, phonons or spin–orbit coupling", "program": "dft", "known_error": "In our tests on 54 crystals with direct gaps over 1.2 eV, it missed the refractive index measured below the gap by 3% on average, while Abbe numbers were about a quarter too high, and absorption near the edge was often only half the measured."}, "notes": ["The chromate ion also absorbs light below this gap, by an excitation within the ion, so the gap is no edge of absorption. The onsets and the Abbe number are then too high, and the index too low.", "The onsets share the error of HSE06's gap. We have no test on chromates, and in our tests on 35 oxides of other early transition metals with wide gaps, HSE06 lay 1.0 eV above the measured edge of absorption on average.", "Coordinates of k are in the reciprocal axes of the conventional cell.", "The remaining notes are on the crystal's structure and ground state.", "The gap in r²SCAN is typically 20 to 30% too narrow, by our tests."], "structure": {"cell": {"a": 8.648, "b": 7.507, "c": 9.29, "beta": 93.08}, "sites": [["K", "2a", 0, 0.0967, 0], ["K", "2a", 0.2545, 0.3991, 0.6345], ["Cr", "2a", 0.2888, 0.0671, 0.2767], ["Cr", "2a", 0.6168, 0.3927, 0.9928], ["Cr", "2a", 0.6351, 0.072, 0.232], ["Cr", "2a", 0.9438, 0.4296, 0.3686], ["O", "2a", 0.0912, 0.4401, 0.8872], ["O", "2a", 0.1481, 0.0683, 0.7414], ["O", "2a", 0.2729, 0.238, 0.1739], ["O", "2a", 0.2923, 0.1225, 0.4427], ["O", "2a", 0.467, 0.0479, 0.74], ["O", "2a", 0.4649, 0.3981, 0.8913], ["O", "2a", 0.5982, 0.4704, 0.6179], ["O", "2a", 0.6375, 0.2159, 0.3544], ["O", "2a", 0.6393, 0.1753, 0.0636], ["O", "2a", 0.7793, 0.0558, 0.7544], ["O", "2a", 0.7763, 0.4345, 0.8991], ["O", "2a", 0.9295, 0.3511, 0.208], ["O", "2a", 0.9626, 0.2727, 0.4841]], "relaxed_in": "r²SCAN", "starting_structure": "a measured one from the Crystallography Open Database"}, "values": {"refractive_index_at_long_wavelengths": 1.98, "electronic_permittivity": 3.93, "refractive_index_at_589_nm": 2.07, "refractive_index_at_589_nm_by_polarisation": {"along b": 2.04, "at 17° from a": 2.05, "at 20° from c": 2.11}, "birefringence_at_long_wavelengths": 0.064, "birefringence_at_589_nm": 0.071, "abbe_number": 15, "onset_of_direct_absorption_at_1_per_μm_eV": 3.59, "onset_above_band_gap_eV": 0.25, "onset_of_direct_absorption_at_10_per_μm_eV": 4.01, "direct_absorption_at_589_nm_per_μm": 0, "efficiency_of_an_ideal_solar_cell_0.5_μm_thick_by_direct_absorption_percent": 1.0}, "ground_state": {"method": "r²SCAN", "program": "dft", "energy_above_hull_meV_per_atom": 22, "magnetic_order": "none"}, "notes_on_the_results": {"notes": ["Every transition is moved up by 1.17 eV, which makes the least direct gap 3.35 eV, as in HSE06. That is also its band gap, to within 0.02 eV.", "The transition across r²SCAN's least direct gap, at the zone-boundary point k = (0, 0.5, 0), is forbidden or nearly so: its Kane energy 2|p|²/m is under 0.01 eV. The first transition at that point whose mean Kane energy is 1 eV or more lies 1.91 eV higher.", "Some polarisation reaches 1 per μm at 3.57 eV, and at 3.76 eV all of them do, a spread of 0.19 eV. The first polarisation lies at 32° from c and the last along b, 90° apart. In between, the strongest absorption falls back to 0.47 per μm, at 3.69 eV.", "Up to 10 eV, the mean ε₂, smoothed by 0.1 eV, has peaks of 5.2 at 5.3 eV, 4.7 at 6.9 eV and 4.4 at 8.3 eV."]}, "run_times": {"this_property": ["HSE06 single point with band energies (38 atoms, 3×3×3 k-mesh, bands at 8 k-points): 79 s on 32 vCPUs (AMD EPYC).", "r²SCAN single point with independent-particle optics (38 atoms, 36 k-points, 18-point k-mesh for the optics, 316 bands, k·p interpolation between the k-points): 66 s on 16 vCPUs (AMD EPYC).", "r²SCAN single point with independent-particle optics (38 atoms, 36 k-points, 1 k-point for the optics, 96 empty bands): 58 s on 16 vCPUs (AMD EPYC).", "Together these used 75 vCPU-minutes."]}}